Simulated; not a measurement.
{"formula": "LaNiPO", "space_group": "P4/nmm", "property": "relaxed structure and formation energy", "method": {"name": "r²SCAN", "program": "dft", "known_error": "On compounds other than oxides and halides in our tests, it missed measured formation enthalpies by 0.06 eV per atom and volumes by 1.6% on average. Its competing phases and elements may have used one too. Put on one zero, their energies agreed within 0.13 meV per atom in nine of ten, but about one magnetic run in fifty ended in another state."}, "notes": ["A learned potential took the relaxation's first steps, and DFT finished it. No distortion of lower symmetry was looked for, except any that an order of spins or orbitals brings, so the crystal may be unstable against one.", "The hull is built from a list of measured and predicted phases of these elements, in the same method. Most of those were relaxed by a learned potential and then loosely by DFT, which in a few left the potential's cell as it was.", "In our tests the cohesive energies of 22 transition metals missed by 0.4 eV per atom on average, and a compound carries its elements' errors in proportion.", "The states at the Fermi level are averaged over about 0.1 eV.", "Our list of phases has no other structure of this formula, so none was compared."], "values": {"formation_energy_eV_per_atom": -2.126, "energy_above_hull_meV_per_atom": 0, "cohesive_energy_eV_per_atom": 5.83, "band_gap_eV": 0.0, "states_at_fermi_level_per_eV_per_atom": 0.33, "unenhanced_sommerfeld_coefficient_mJ_per_K2_per_mol_of_atoms": 0.78, "density_g_per_cm3": 6.13, "volume_Å3_per_atom": 16.57, "magnetic_order": "none", "dimensions_of_bonding": 3, "is_polar": false, "nearest_neighbours_Å": {"Ni–P": 2.24, "La–O": 2.36}, "neighbours": {"La": "4 O at 2.36 Å and 4 P at 3.40 Å [1 more P at 3.87 Å]", "Ni": "4 P at 2.24 Å [NiP₄ tetrahedron, angles 101 to 127°]", "P": "4 Ni at 2.24 Å and 4 La at 3.40 Å", "O": "4 La at 2.36 Å"}, "shortest_distances_of_other_pairs_Å": {"Ni–Ni": 2.84, "La–Ni": 3.5, "La–La": 3.78}, "lowest_mixture_of_other_formulas": [{"formula": "LaNi5P3", "space_group": "Cmcm", "share_of_atoms": 0.45, "formation_energy_eV_per_atom": -0.864, "structure_is_from": "the Materials Project"}, {"formula": "La4P3O4", "space_group": "Amm2", "share_of_atoms": 0.347, "formation_energy_eV_per_atom": -2.768, "structure_is_by_analogy": true}, {"formula": "La2O3", "space_group": "P-3m1", "share_of_atoms": 0.145, "formation_energy_eV_per_atom": -3.683, "structure_is_from": "the Materials Project"}, {"formula": "La3O3(PO4)", "space_group": "C2/m", "share_of_atoms": 0.058, "formation_energy_eV_per_atom": -3.499, "structure_is_from": "the Materials Project"}], "energy_above_that_mixture_meV_per_atom": -40}, "measured": ["Measurements find no magnetic order (quoted by Mizoguchi et al., arXiv:1103.0597, 2011).", "The measured superconducting critical temperature is about 3 K (quoted by Chen et al., arXiv:1508.05167, 2015).", "Another published value of the superconducting critical temperature is 4.3 K (quoted by Schellenberg et al., arXiv:0804.1855, 2008).", "Measured: band gap 0 eV (ZrCuSiAs type, a metal, no gap).", "Measured: volume 16.58 Å³/atom (296 K, diffraction)."], "structure": {"origin_choice": 2, "cell": {"a": 4.014, "c": 8.228}, "sites": [["La", "2c", 0.25, 0.25, 0.3482], ["Ni", "2a", 0.75, 0.25, 0], ["P", "2c", 0.25, 0.25, 0.8783], ["O", "2b", 0.75, 0.25, 0.5]], "relaxed_in": "r²SCAN", "before_relaxation": {"source": "a calculated one from the Materials Project", "space_group": "P4/nmm", "origin_choice": 2, "cell": {"a": 4.08, "c": 8.016}, "sites": [["La", "2c", 0.25, 0.25, 0.3475], ["Ni", "2a", 0.75, 0.25, 0], ["P", "2c", 0.25, 0.25, 0.8848], ["O", "2b", 0.75, 0.25, 0.5]]}}, "notes_on_the_results": {"notes": ["Through its 4 P and 4 O, La shares faces with 4 La, edges with 4 La and 4 Ni, and corners with 4 La and 8 Ni. Through its 4 P, Ni shares edges with 4 La and 4 Ni, and corners with 8 La and 4 Ni (Ni–P–Ni 127°).", "The formation energy is relative to double hcp La, ferromagnetic fcc Ni, black P (measured enthalpies usually start from red P or else from white P, which lies higher) and O₂ molecules.", "The relaxed crystal is itself among the listed phases, one from the Materials Project, and the Materials Project or the COD lists a sample in its space group.", "No lower state came from starting with parallel or opposed spins."]}, "run_times": {"relaxation_and_ground_state": ["r²SCAN single point, 10 runs: from 7 s (8 atoms, 64 k-points, spin-polarised) to 22 s (16 atoms, 144 k-points, spin-polarised, light settings) on 4 vCPUs (AMD EPYC), summing to 1.9 min.", "r²SCAN single point, 2 runs (16 atoms, spin-polarised, light settings): 9 s (147 k-points) and 9 s (108 k-points) on 16 vCPUs (AMD EPYC).", "r²SCAN relaxation (8 atoms, 294 k-points, 6 steps): 15 s on 4 vCPUs (AMD EPYC).", "r²SCAN single point with band energies (8 atoms, 384 k-points, bands at 160 k-points): 25 s on 4 vCPUs (AMD EPYC).", "Together these used 15 vCPU-minutes."]}}